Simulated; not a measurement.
{"film": "amorphous In–Ga–Zn oxide (In:Ga:Zn = 3:1:1)", "defect": "one H in an oxygen vacancy", "method": "Plane-wave PAW DFT in VASP 6.6.1, with the potentials In_d, Ga_d_GW, Zn, O and H, at 450 eV, in a periodic amorphous cell of about 72 metal atoms, made self-consistent at the one k-point (¼, ¼, ¼). Each run begins with a rough one in PBEsol, which in a charged cell gives a BRMIX warning, as it starts from neutral atoms. Every run is a single point at a structure that r²SCAN relaxed in our DFT code, in a cell that a learned potential had quenched. A defect's structure is a minimum from a search about one site. It needn't be the lowest there, nor its charge the stable one. The cell has one defect for about 100 O, and a uniform background cancels any charge. Its O are matched to the perfect film's by the least movement, which also names any vacant site, and a distance from the defect is from the nearest of that site and its H. r²SCAN and LAK are meta-GGAs, and HSE06 is a screened hybrid. A shift is a core electron's binding energy, as XPS sees it, less its element's mean in the perfect cell. An initial-state shift has no hole, and is that of the depth of r²SCAN's 1s level, for the metals too. A shift with the hole comes from the cost in total energy of taking an electron from one atom's O 1s, In 3d, Ga 2p or Zn 2p shell and out of the cell, while the valence electrons relax, without spin, and the atoms and the other core electrons are held. That cost less the 1s level's depth is set against its mean over eight O, or two atoms of that metal, drawn at random from the perfect cell, and the difference is added to the initial-state shift. A defect's cell is aligned with the perfect one on the levels of the half of the atoms that lie furthest from the defect. The atoms described are any hydroxyl's O, the nearest metal to any H on metal and, where electrons are trapped, the nearby metal or pair of metals whose spheres gain most s electrons in r²SCAN. Beside an H, those must also match the metals that hold the electrons in our DFT code. If that leaves no O or no metal, the most changed one is added, which is that within 4 Å whose 1s level the defect moves most, up or down. In, Ga and Zn count as bonded to O within 2.65, 2.35 and 2.5 Å, and to H within 2.45, 2.2 and 2.25, and H to O within 1.3.", "film's_making": "The film is modelled by 8 cubic, periodic and stoichiometric cells of 168 atoms, with no surface and no hydrogen of their own. A learned potential cooled each from a melt, at 10 K/ps from 1,900 to 700 K, at no pressure. r²SCAN relaxed the cells to zero pressure, though a cube keeps a shear stress of about 1 GPa, and aged them: it put a vacancy (neutral, and +2) or a proton at each O, or a hydride beside each metal atom, relaxed, undid that and relaxed again, and kept any form that was over 0.04 eV lower with no O–O or metal–metal bond. A wider search can still find lower ones. A sputtered or ALD film isn't made so, and its structure may differ.", "known_errors": "An initial-state shift can have the wrong sign beside a defect: in our first 450 or so defects, r²SCAN's hole added 0.4 to 1.0 eV at a hydroxyl, and took 0.3 to 1.0 eV from a metal with trapped electrons, 0.2 ± 0.1 from a hydride's metal and 0.1 ± 0.2 from an O beside a vacancy. Beside a charged defect that was alone, with no free carriers, the shifts would be roughly 0.2 eV higher for each positive charge and lower for each negative one, which can be 100% of them, and that isn't added. The few drawn atoms leave the zero of the shifts with a hole unsure by about 0.04 eV, or 8% of a shift of 0.5 eV. In five defects' cells, a cutoff of 600 eV or four k-points moved r²SCAN's shifts by at most 0.01 eV, or 2% of their mean size. Between gases, such shifts were within about 5% of those of PySCF with all electrons, though each metal had only two or three gases. No larger cell was tried, and no second code has repeated a film.", "lab_check": "Against hydroxyls' measured O 1s shifts in eight crystalline hydroxides and oxyhydroxides, r²SCAN's were 14% (0.16 eV) off on average, mostly too small, which passes our bar of 25%. LAK's and HSE06's were 12% off. In amorphous InGaZnO₄, ZnGa₂O₄ and ZnAl₂O₄, seven separations of O 1s from a metal's line, less the same in that metal's own oxide, were 92% (0.23 eV) off in r²SCAN, which misses that bar, though the sources themselves scatter by 0.1 to 0.3 eV. The shifts of metal–metal bonds in GaSe and InSe had the right sign and were 33% too small, but are too few for a test. No shift at a vacancy or a hydride was checked.", "series": "XPS shifts: single H atoms in oxygen vacancies in amorphous In–Ga–Zn oxide (In:Ga:Zn = 3:1:1)", "cell": {"name": "cell 7, site 113", "atoms_with_no_defect": "In42 Ga14 Zn14 O98", "side_Å": 12.91, "film's_density_g/cm³": 6.27}, "charge": "+1", "hydrogen_is": "H on metal", "metals_about_the_vacant_site_in_the_perfect_film": "In2Ga", "atoms_within_4_Å_of_the_defect_or_described_below,_by_their_numbers_in_this_cell,_xyz_in_Å": "the vacant site: 0.19 0.05 0.32; H 167: 0.00 0.00 0.00; Ga 48: 1.14 -0.45 -1.12; In 36: -0.89 1.74 -0.36; O 87: -0.17 1.14 2.58; O 160: 0.64 1.60 -1.89; In 2: 0.66 -0.86 2.71; O 135: 1.38 -2.29 -0.19; O 121: -1.68 -2.10 -0.75; O 117: 2.89 -0.03 -0.81; O 100: 2.46 0.39 2.23; O 132: -0.65 -2.31 2.00; O 75: 0.60 -1.49 -2.60; O 155: 0.37 3.24 0.54; O 109: -2.66 1.71 0.65; In 6: 1.53 2.32 2.21; Ga 52: -1.30 -1.82 -2.52; In 38: -0.34 -3.57 0.26; Zn 61: -2.48 -1.81 2.24; O 120: -1.99 -0.29 -3.22; In 3: 3.11 -2.34 0.98; O 107: -2.09 2.84 -1.85; O 159: 3.08 2.77 0.71", "atoms": [{"line": "O 1s of atom 135", "is": "the most changed O within 4 Å", "neighbours_(and_how_many_O_each_metal_has)": "Ga at 2.08 Å (4 O), In at 2.09 Å (5 O), In at 2.19 Å (6 O), In at 2.31 Å (6 O)", "from_the_defect_Å": 2.68, "in_the_perfect_film": "In at 2.06 Å (5 O), In at 2.12 Å (6 O), In at 2.17 Å (7 O)", "moved_from_there_Å": 0.26, "initial-state_shift_in_r²SCAN_eV": 0.4, "of_which_the_change_from_the_perfect_film_eV": 0.59, "shift_with_the_hole_eV": {"r²SCAN": 0.22, "LAK": 0.22, "HSE06": 0.25}}, {"line": "Ga 2p of atom 48", "is": "the nearest metal to an H on metal", "neighbours": "O at 1.83, 1.88, 2.08 and 2.25 Å; H at 1.66 Å; nearest metal In at 3.09 Å", "from_the_defect_Å": 1.66, "in_the_perfect_film": "O at 1.83, 1.83, 1.90 and 1.99 Å; nearest metal In at 3.04 Å", "moved_from_there_Å": 0.27, "initial-state_shift_in_r²SCAN_eV": 0.82, "of_which_the_change_from_the_perfect_film_eV": 0.65, "shift_with_the_hole_eV": {"r²SCAN": 0.61, "LAK": 0.63, "HSE06": 0.65}}], "other_atoms_within_4_Å": {"columns": "the atom (and its neighbours), its distance from the defect in Å, its initial-state shift in r²SCAN, and the change in that from the perfect film, in eV", "rows": ["In 36 (4 O and 1 H, was 5 O) 1.99 0.82 0.51", "O 87 (In2Ga) 2.53 0.19 0.34", "O 160 (In2GaZn) 2.56 0.50 -0.01", "In 2 (5 O, was 6 O) 2.60 0.51 0.21", "O 121 (InGa2) 2.79 -0.24 0.10", "O 117 (In2Ga) 2.93 0.16 0.08", "O 100 (In3Zn) 2.99 0.18 0.23", "O 132 (In3Zn) 3.02 0.04 0.09", "O 75 (InGa2, was In2Ga2) 3.05 0.59 -0.01", "O 155 (In4) 3.20 0.93 0.23", "O 109 (In2Zn) 3.23 -0.16 0.18", "In 6 (5 O) 3.24 0.39 0.08", "Ga 52 (4 O) 3.37 0.03 0.06", "In 38 (6 O) 3.59 -0.30 0.03", "Zn 61 (4 O) 3.77 0.31 -0.01", "O 120 (InGaZn) 3.80 0.03 0.02", "In 3 (5 O) 3.84 0.41 0.25", "O 107 (In4) 3.99 0.50 0.08", "O 159 (In3Ga) 3.99 0.58 0.07"]}, "initial-state_shifts_in_r²SCAN_of_the_cell's_97_O": {"mean_change_from_the_perfect_film_of_the_13_within_4_Å_eV": 0.15, "greatest_eV": {"here": 0.93, "at_the_same_sites_in_the_perfect_film": 0.7}, "number_over_+0.8_eV": {"here": 1, "at_the_same_sites_in_the_perfect_film": 0}}, "rough_addition_to_the_shifts_beside_the_defect_if_it_were_alone,_with_no_background_or_free_carriers,_as_a_point_charge_in_the_film's_calculated_static_permittivity_eV": 0.19, "mean_seconds_for_one_hole_on_16_vCPUs,_with_the_last_two_starting_from_r²SCAN's_orbitals": {"the start in PBEsol": 270, "r²SCAN": 423, "LAK": 477, "HSE06": 2572}, "run_times": ["r²SCAN ground state, with core levels and field gradients, in VASP, 2 runs (168 atoms): 625 to 707 s each on 16 vCPUs (AMD EPYC, Intel Xeon).", "single points with a core hole in r²SCAN, then LAK, then HSE06, in VASP, 2 runs (168 atoms): 3,210 to 4,276 s each on 16 vCPUs (Intel Xeon).", "LAK ground state, with core levels and field gradients, in VASP (168 atoms): 792 s on 16 vCPUs (AMD EPYC).", "HSE06 ground state, with core levels and field gradients, in VASP (168 atoms): 2,432 s on 16 vCPUs (Intel Xeon)."]}